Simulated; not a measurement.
{"formula": "MnTiO3", "space_group": "R-3", "property": "a magnetic insulator's quasiparticle gap, and each spin's band edges", "method": {"name": "spin-polarised G₀W₀, starting from the crystal as relaxed in r²SCAN+U (U = 1.7 eV on Mn and 1.4 eV on Ti)", "program": "VASP 6.6.1", "settings": {"start": "r²SCAN+U"}, "as_run": ["The shifts are those of like states in self-consistent r²SCAN+U, at the edges' k-points and others near them in energy. That run has a U of 4 eV, starts from the collinear filling of the d orbitals, and tries no other."], "by_quantity": ["band gap, least direct gap: G₀W₀ from r²SCAN+U", "band gap: G₀W₀ from r²SCAN+U with spin–orbit coupling"], "spin_orbit_shift_from": {"band gap": "r²SCAN+U"}, "in_general": "One step of many-body perturbation theory corrects each spin's band edges, in the ground state's magnetic order. Multiplets and phonons are left out, as is spin–orbit coupling unless named. Against 15 magnets' measured, mostly optical gaps, G₀W₀ from r²SCAN missed by 0.35 eV on average. From HSE06 it was near for Mn²⁺, and otherwise 0.8–1.8 eV too wide. In one more, nearly gapless in r²SCAN, both were far too narrow. VASP calculates every self-energy. Our own scripts extrapolate its results in mesh and basis, carry the basis's effect from state to state by a fit, interpolate between k-points, and add spin–orbit shifts from r²SCAN+U, or else PBEsol+U.", "caveats": ["In tests on several magnets, a second GW code with other pseudopotentials gave gaps up to 0.6 eV wider or narrower, which the stated numerical error doesn't cover."]}, "values": {"band_gap_by_G₀W₀_from_r²SCAN+U_in_eV": 3.52, "least_direct_gap_within_one_spin_by_G₀W₀_from_r²SCAN+U_in_eV": 3.57, "splitting_of_the_conduction_edge_between_the_spins_by_G₀W₀_from_r²SCAN+U_in_eV": 0, "splitting_of_the_valence_edge_between_the_spins_by_G₀W₀_from_r²SCAN+U_in_eV": 0, "edges_in_opposite_spins_by_G₀W₀_from_r²SCAN+U": false, "band_gap_of_the_r²SCAN+U_run_from_which_G₀W₀_starts_in_eV": 2.55, "margin_from_the_conduction_edge_up_to_the_lowest_empty_d_level_by_G₀W₀_from_r²SCAN+U_in_eV": 0, "band_gap_by_G₀W₀_from_r²SCAN+U_with_spin–orbit_coupling_in_eV": 3.52, "splitting_of_the_conduction_edge_between_the_spins_by_G₀W₀_from_r²SCAN+U_with_spin–orbit_coupling_in_eV": 0, "margin_from_the_conduction_edge_up_to_the_lowest_empty_d_level_by_G₀W₀_from_r²SCAN+U_with_spin–orbit_coupling_in_eV": 0}, "structure": {"cell": {"a": 5.143, "c": 14.29}, "sites": [["Mn", "6c", 0, 0, 0.1408], ["Ti", "6c", 0, 0, 0.3525], ["O", "18f", 0.015, 0.3775, 0.9227]], "relaxed_in": "r²SCAN+U (U = 1.7 eV on Mn and 1.4 eV on Ti)", "starting_structure": "a measured one from the Crystallography Open Database"}, "notes_on_the_results": {"notes": ["G₀W₀ from r²SCAN+U, by VASP, on its structure and magnetic order from r²SCAN+U, with the screening's full dependence on frequency and without spin–orbit coupling or phonons. The start has a U of 1.7 eV on Mn and 1.4 eV on Ti, on which the result depends. G₀W₀'s self-energy takes that term's place.", "Band gap by G₀W₀: 3.52 eV, indirect, from a point near k = (0.43, −0.03, 0.73) to a point near k = (0.12, 0.37, 0.43). The least direct gap is 3.57 eV, at a point near k = (0.08, 0.4, 0.08). Other k-points, in another valley or along a flat band, lie so near an edge in energy that whether the gap is direct is too close to tell. Here k is in the reciprocal axes of the conventional cell.", "By their charge within the atoms' spheres, at the nearest k-points that were calculated, the states at the top are 53% Mn d and 29% O p, and those at the bottom 68% Ti d. In these runs r²SCAN+U's own gap is 2.55 eV. The electrons' permittivity ε∞, in the RPA on r²SCAN+U's orbitals, is 5.2 on the finest mesh. The quasiparticles' weights Z are 0.72 at the top and 0.71 at the bottom.", "Convergence: meshes of 8 and 16 k-points, with the screening and the empty bands cut off at 100 eV, put the two edge states 3.70 eV apart. Extrapolating the mesh changes that by +0.01 eV, and extrapolating the basis by −0.18 eV. These steps are numerical, and only their sum is G₀W₀'s gap. The basis's effect was found on a coarse mesh, with cutoffs of up to 400 eV, and carried to these states by a fit on their orbitals. The gap's numerical error is about ±0.08 eV, mostly from the basis.", "With spin–orbit coupling and the spins along c, the gap is 3.52 eV. The shifts are those of like states in self-consistent r²SCAN+U, at the edges' k-points and others near them in energy. That run has a U of 4 eV, starts from the collinear filling of the d orbitals, and tries no other."], "on_the_method": {"caveats": ["The gap's numerical error is about ±0.08 eV, mostly from the basis."], "uncertainty_of_the_calculation": {"band gap": "0.08 eV"}}}, "run_times": {"this_calculation": ["VASP, G₀W₀@r²SCAN+U quasiparticle energies with their ground state, 4 runs (10 atoms, spin-polarised): from 1.8 min (4 k-points, 288 bands, 100 eV screening cutoff) to 5.5 min (4 k-points, 1,088 bands, 260 eV screening cutoff) on 16 vCPUs, summing to 15 min.", "VASP, G₀W₀@r²SCAN+U quasiparticle energies with their ground state (10 atoms, 4 k-points, 2,016 bands, 400 eV screening cutoff, spin-polarised): 16 min on 32 vCPUs (AMD EPYC).", "VASP, r²SCAN+U band energies with and without spin–orbit coupling, including their ground state (10 atoms, 4 k-points, spin-polarised): 4.2 min on 16 vCPUs (AMD EPYC).", "Together these used 14 vCPU-hours."]}}